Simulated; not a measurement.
{"material": "BiTeBr on BiI₃", "family": "stacked monolayers of unlike semiconductors", "design": {"first": "BiI3", "second": "BiTeBr"}, "what": "The band offsets of one monolayer on another. The barrier for an electron is the second sheet's conduction edge less the first's, and for a hole the first's valence edge less the second's. Where a sheet's two faces are of different elements, the one named last faces the other sheet. A polar sheet's free structure may be given either way up. No sheet's stability was tested. Structures are Cartesian, in Å.", "method": "The programs are VASP 6.6.1 (our patched build r9) and our DFT code, both without spin polarisation. Each free sheet is relaxed in r²SCAN+rVV10 in VASP, within its structure type, after a rough relaxation in PBEsol. Its band edges against the vacuum are from HSE06 in VASP, plus a shift by spin–orbit coupling. Its r²SCAN edges, which are given for comparison, are also VASP's, without the coupling. For BiI₃, the spin–orbit shift is the difference between HSE06's bands with and without the coupling, in our DFT code. For BiTeBr, the spin–orbit shift is the difference between HSE06's bands with and without the coupling, in our DFT code. That sheet's bands are then interpolated onto a finer k-mesh, with the help of r²SCAN's bands with the coupling, also from our DFT code. The rise in the vacuum level across BiTeBr is from HSE06 in VASP, plus what the coupling adds to it in our DFT code's HSE06. A slightly strained common cell gives the spacing, the binding and the dipole that joining makes, which is added to the offsets. The stack is relaxed in r²SCAN+rVV10 in VASP, with no dipole correction, and then in our DFT code, with a dipole correction, to forces of 0.03 eV/Å. Its binding and dipole are from single points in r²SCAN+rVV10 in our DFT code, with a dipole correction and without spin–orbit coupling. The common cell stands for a twisted or incommensurate stack, on which the spacing and binding depend. The sheets' mixing of states and screening of each other are left out, as are excitons, and an alloy is one ordered cell. The check against measurements used only VASP, with spin–orbit shifts from r²SCAN, so the steps in our DFT code are untested against measurement.", "check_against_measurements": {"summary": "No barrier for electrons was scored against a measurement in this family. Five between dichalcogenides of Mo, W or Pt were missed by 0.07 eV on average (Baranowski 2017, Li 2021, Catanzaro 2023, Zhao 2024, Zhang 2025). The one that was found for another sheet, from MoS₂ into BN, is converted from two measurements for holes that disagree (Xing 2020, Huberich 2026), and the calculation is 1.3 eV under their mean. The barrier for holes failed its check, mostly through doubtful measurements that it missed by up to 2.8 eV, as from WSe₂ into SnS₂ (Zribi 2019). It was 0.4 to 0.5 eV too small into BN from three dichalcogenides (Ulstrup 2019, Sushko 2020, Magorrian 2022), and 0.4 too large from MoSe₂ into PbI₂ (Xiao 2020). From WS₂ into GaS it is 0.97 eV, against 0.58 for stoichiometric GaS and 0.92 for a sulphur-poor film (Lu 2021). The least change below is a guess from those misses. No binding energy was checked.", "properties": {"barrier for electrons": {"bar": "unchecked", "least_change_taken_as_resolved": "0.6 eV"}}, "failed": {"barrier for holes": "an error in a change of 1.12 eV, against a bar of 0.35 and 1.07 for predicting no change, mostly through three doubtful measurements among nine"}}, "caution": "Some of these results are doubtful; see the notes after them.", "first": {"name": "BiI3", "formula": "BiI3", "structure_type": "a honeycomb of octahedra, like BiI₃", "edges_against_the_facing_vacuum_eV": {"r2SCAN": {"valence": -6.757, "conduction": -3.831}, "HSE06": {"valence": -7.041, "conduction": -3.775}, "HSE06_with_spin_orbit_shift": {"valence": -6.775, "conduction": -4.74}}, "edges_in_this_cell's_zone": ["0.28 Å⁻¹ from Γ", "Γ"], "gap_eV": 2.035, "least_direct_gap_eV": 2.181, "vacuum_rise_from_far_to_facing_side_eV": -0.0, "before_relaxing": {"symbols": ["I", "I", "I", "Bi", "I", "I", "Bi", "I"], "cell": [[7.455266, 0.0, 0.0], [-3.727633, 6.45645, 0.0], [0.0, 0.0, 17.396724]], "positions": [[1.242544, 2.15215, 7.0], [2.485089, 0.0, 10.396724], [4.970178, -0.0, 7.0], [0.0, 4.3043, 8.698362], [2.485089, 4.3043, 10.396724], [-2.485089, 4.3043, 7.0], [3.727633, 2.15215, 8.698362], [-1.242544, 2.15215, 10.396724]]}, "relaxed": {"symbols": ["I", "I", "I", "Bi", "I", "I", "Bi", "I"], "cell": [[7.569155, 0.0, 0.0], [-3.784578, 6.555081, 0.0], [0.0, 0.0, 17.616638]], "positions": [[1.27976, 2.216609, 7.0], [2.559519, 0.0, 10.616638], [5.009636, 0.0, 7.0], [0.0, 4.370054, 8.808319], [2.504818, 4.338472, 10.616638], [-2.504818, 4.338472, 7.0], [3.784578, 2.185027, 8.808319], [-1.27976, 2.216609, 10.616638]]}}, "second": {"name": "BiTeBr", "formula": "BiTeBr", "structure_type": "octahedra, like CdI₂", "edges_against_the_facing_vacuum_eV": {"r2SCAN": {"valence": -6.791, "conduction": -4.794}, "HSE06": {"valence": -7.059, "conduction": -4.787}, "HSE06_with_spin_orbit_shift": {"valence": -6.918, "conduction": -5.692}}, "edges_in_this_cell's_zone": ["0.24 Å⁻¹ from Γ", "Γ"], "gap_eV": 1.226, "least_direct_gap_eV": 1.325, "vacuum_rise_from_far_to_facing_side_eV": 1.069, "before_relaxing": {"symbols": ["Br", "Bi", "Te"], "cell": [[4.0326, 0.0, 0.0], [-2.0163, 3.492334, 0.0], [0.0, 0.0, 17.483081]], "positions": [[0.0, 2.328223, 7.0], [0.0, 0.0, 8.591157], [2.0163, 1.164111, 10.483081]]}, "relaxed": {"symbols": ["Br", "Bi", "Te"], "cell": [[4.280194, 0.0, 0.0], [-2.140097, 3.706757, 0.0], [0.0, 0.0, 17.579722]], "positions": [[-0.0, 2.471171, 7.0], [-0.0, 0.0, 8.828595], [2.140097, 1.235586, 10.579722]]}}, "alignment": "type II, with electrons in BiTeBr and holes in BiI₃, 1.10 eV apart", "barriers_from_first_into_second_eV": {"electron": -0.935, "hole": 0.126}, "stack": {"principal_strains": [[0.0098, 0.0098], [-0.0095, -0.0095]], "spacing_A": 3.491, "rigid_binding_meV_per_A2": 9.21, "rise_of_second_sheet_by_the_dipole_eV": 0.017, "before_relaxing": {"symbols": ["I", "I", "I", "Bi", "I", "I", "Bi", "I", "I", "I", "I", "Bi", "I", "I", "Bi", "I", "I", "I", "I", "Bi", "I", "I", "Bi", "I", "I", "I", "I", "Bi", "I", "I", "Bi", "I", "Br", "Bi", "Te", "Br", "Bi", "Te", "Br", "Bi", "Te", "Br", "Bi", "Te", "Br", "Bi", "Te", "Br", "Bi", "Te", "Br", "Bi", "Te", "Br", "Bi", "Te", "Br", "Bi", "Te", "Br", "Bi", "Te", "Br", "Bi", "Te", "Br", "Bi", "Te", "Br", "Bi", "Te"], "cell": [[15.286092, 0.0, 0.0], [-7.643046, 13.238145, 0.0], [0.0, 0.0, 24.70636]], "positions": [[1.292253, 2.238248, 7.0], [2.584505, 0.0, 10.616638], [5.058541, 0.0, 7.0], [0.0, 4.412715, 8.808319], [2.529271, 4.380825, 10.616638], [-2.52927, 4.380825, 7.0], [3.821524, 2.206357, 8.808319], [-1.292253, 2.238248, 10.616638], [-2.52927, 8.85732, 7.0], [-1.237018, 6.619072, 10.616638], [1.237018, 6.619072, 7.0], [-3.821523, 11.031787, 8.808319], [-1.292253, 10.999897, 10.616638], [-6.350793, 10.999897, 7.0], [0.0, 8.82543, 8.808319], [-5.113776, 8.85732, 10.616638], [8.935299, 2.238248, 7.0], [10.227551, 0.0, 10.616638], [12.701587, 0.0, 7.0], [7.643046, 4.412715, 8.808319], [10.172317, 4.380825, 10.616638], [5.113776, 4.380825, 7.0], [11.46457, 2.206357, 8.808319], [6.350793, 2.238248, 10.616638], [5.113776, 8.85732, 7.0], [6.406028, 6.619072, 10.616638], [8.880064, 6.619072, 7.0], [3.821523, 11.031787, 8.808319], [6.350793, 10.999897, 10.616638], [1.292253, 10.999897, 7.0], [7.643047, 8.82543, 8.808319], [2.52927, 8.85732, 10.616638], [8.540973, 6.958793, 14.126638], [9.128899, 9.33487, 15.955233], [6.777193, 8.65599, 17.70636], [9.716826, 2.885517, 14.126638], [10.304752, 5.261594, 15.955233], [7.953046, 4.582715, 17.70636], [3.249633, 12.050387, 14.126638], [11.480606, 1.188319, 15.955233], [9.128899, 0.509439, 17.70636], [4.425486, 7.977111, 14.126638], [5.013413, 10.353188, 15.955233], [2.661706, 9.674309, 17.70636], [5.60134, 3.903836, 14.126638], [6.189266, 6.279913, 15.955233], [3.83756, 5.601034, 17.70636], [-0.865853, 13.068706, 14.126638], [7.365119, 2.206638, 15.955233], [5.013413, 1.527758, 17.70636], [0.31, 8.99543, 14.126638], [0.897926, 11.371507, 15.955233], [-1.45378, 10.692628, 17.70636], [1.485853, 4.922155, 14.126638], [2.07378, 7.298232, 15.955233], [-0.277927, 6.619352, 17.70636], [2.661707, 0.84888, 14.126638], [3.249633, 3.224957, 15.955233], [0.897926, 2.546077, 17.70636], [-3.805486, 10.013749, 14.126638], [-3.21756, 12.389826, 15.955233], [-5.569266, 11.710947, 17.70636], [-2.629633, 5.940474, 14.126638], [-2.041707, 8.316551, 15.955233], [10.892679, 7.637671, 17.70636], [13.832312, 1.867198, 14.126638], [-0.865853, 4.243275, 15.955233], [12.068532, 3.564396, 17.70636], [7.365119, 11.032068, 14.126638], [0.31, 0.17, 15.955233], [5.601339, 12.729265, 17.70636]]}, "relaxed": {"symbols": ["I", "I", "I", "Bi", "I", "I", "Bi", "I", "I", "I", "I", "Bi", "I", "I", "Bi", "I", "I", "I", "I", "Bi", "I", "I", "Bi", "I", "I", "I", "I", "Bi", "I", "I", "Bi", "I", "Br", "Bi", "Te", "Br", "Bi", "Te", "Br", "Bi", "Te", "Br", "Bi", "Te", "Br", "Bi", "Te", "Br", "Bi", "Te", "Br", "Bi", "Te", "Br", "Bi", "Te", "Br", "Bi", "Te", "Br", "Bi", "Te", "Br", "Bi", "Te", "Br", "Bi", "Te", "Br", "Bi", "Te"], "cell": [[15.286092, 0.0, 0.0], [-7.643046, 13.238145, 0.0], [0.0, 0.0, 24.814896]], "positions": [[1.646908, 2.360793, 7.05165], [2.861802, 0.016973, 10.610288], [5.314179, -0.0112, 7.067389], [0.37142, 4.522847, 8.860935], [2.887485, 4.38066, 10.673239], [-2.141678, 4.520607, 7.06153], [4.147272, 2.228041, 8.862431], [14.33401, 2.366762, 10.606333], [-2.244333, 8.864277, 7.104353], [-0.817033, 6.676197, 10.73961], [1.589037, 6.771843, 7.123693], [-3.592459, 11.037033, 8.843183], [-1.143861, 10.983514, 10.732575], [-6.092836, 11.014245, 7.018987], [0.265969, 8.923134, 8.912307], [10.310064, 8.904917, 10.624747], [9.26769, 2.429321, 7.061672], [10.544151, 0.224059, 10.654278], [12.905365, 0.164109, 7.03024], [7.913652, 4.50973, 8.900467], [10.470421, 4.558431, 10.649684], [5.438012, 4.369219, 7.056563], [11.780097, 2.391634, 8.850851], [6.678261, 2.277259, 10.659445], [5.287205, 9.040015, 7.032643], [6.568767, 6.71205, 10.61545], [9.035063, 6.708057, 7.039524], [4.029863, 11.212632, 8.837446], [6.568703, 11.141626, 10.568799], [1.46902, 11.132711, 7.108442], [7.815936, 8.913947, 8.818113], [2.754819, 9.121861, 10.731058], [8.371921, 6.917273, 14.134956], [8.930168, 9.257142, 16.030604], [6.573107, 8.554671, 17.773892], [9.496006, 2.747437, 14.121805], [10.090427, 5.16726, 15.949862], [7.741066, 4.500469, 17.725145], [3.059395, 11.924657, 14.152575], [11.24368, 1.085956, 16.015242], [8.853766, 0.416884, 17.737828], [4.250305, 7.914209, 14.116569], [4.803458, 10.268453, 16.018874], [2.410833, 9.588273, 17.721353], [5.336244, 3.852685, 14.126275], [5.984872, 6.208677, 15.962328], [3.629741, 5.568494, 17.733765], [-1.127001, 13.006851, 14.115105], [7.129551, 2.132187, 15.955367], [4.797832, 1.479132, 17.764564], [0.095449, 8.918982, 14.083169], [0.665791, 11.289702, 15.94092], [-1.670034, 10.591736, 17.722103], [1.220237, 4.827614, 14.134922], [1.857766, 7.221008, 15.931809], [-0.487633, 6.552866, 17.708793], [2.372619, 0.799133, 14.221108], [3.016878, 3.164417, 16.012081], [0.674018, 2.514136, 17.810576], [-4.016712, 9.990827, 14.154713], [-3.449008, 12.325636, 16.014866], [-5.757508, 11.615243, 17.826654], [-2.844803, 5.830393, 14.099771], [-2.258326, 8.233443, 15.933534], [-4.572757, 7.515272, 17.735789], [13.604811, 1.711162, 14.214537], [-1.094911, 4.150812, 15.993875], [11.826172, 3.477043, 17.754734], [7.197533, 10.982259, 14.232608], [0.082655, 0.089364, 16.10775], [5.336032, 12.629715, 17.821795]]}}, "notes_on_the_results": {"warnings": ["One barrier is too near zero for this method to settle the type of alignment."]}, "run_times": ["HSE06 bands of a free sheet in our DFT code, on 6×6 k-points (8 atoms): 24 s on 16 vCPUs (AMD EPYC).", "HSE06 bands of a free sheet with spin–orbit coupling in our DFT code, on 6×6 k-points (8 atoms): 1,705 s on 16 vCPUs (AMD EPYC).", "HSE06 bands of a free sheet in our DFT code, on 12×12 k-points (3 atoms): 24 s on 16 vCPUs (Intel Xeon).", "HSE06 bands of a free sheet with spin–orbit coupling in our DFT code, on 12×12 k-points (3 atoms): 322 s on 16 vCPUs (AMD EPYC).", "r²SCAN bands of a free sheet with spin–orbit coupling in our DFT code, on 24×24 k-points (3 atoms): 55 s on 16 vCPUs (Intel Xeon).", "relaxation in r²SCAN+rVV10, in our DFT code (71 atoms): 108 s on 16 vCPUs (AMD EPYC).", "single point in r²SCAN+rVV10, in our DFT code, 3 runs (32 to 71 atoms): 19 to 160 s each on 16 vCPUs (AMD EPYC, Intel Xeon)."]}